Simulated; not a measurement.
{"formula": "ZnSe", "space_group": "F-43m", "property": "point defect", "of": {"defect": "Se on Zn's site"}, "method": {"name": "DD-RSH-CAM supercell at one k-point, with the atoms relaxed from where r²SCAN left them after a search in PBEsol, and corrected for its size, with r²SCAN's changes of energy in a larger supercell of 128 atoms", "program": "VASP 6.6.1, with our DFT code for the band gap and the permittivities, and pydefect 0.10.1 for the correction", "known_error": "This sort of defect wasn't checked systematically, but donors' levels deeper than 0.1 eV were 0.4 eV from measured ones on average, and anion vacancies' 0.2 eV; those tests had no larger supercell and no relaxation in the hybrid."}, "notes": ["VASP then relaxed the perfect cell and five of the defect's structures in DD-RSH-CAM, on the same lattice. The perfect cell's atoms hardly moved. The valence-band top is the perfect cell's highest level, moved by r²SCAN's step from its k-point to the true top, and the gap of 3.1 eV is DD-RSH-CAM's by our DFT code. DD-RSH-CAM's share of exact exchange falls from 100% at short range to 16% at long range, which is the inverse of the crystal's electronic permittivity, and is half way between at 0.4 Å.", "Only the nearest neighbours are listed, so longer bonds may be left out.", "The remaining notes are on the crystal's structure and ground state.", "The gap in r²SCAN is typically 20 to 30% too narrow, by our tests."], "caution": "Some of these results are doubtful; see the notes after them.", "values": {"host_band_gap_eV": 3.06, "stable_charges": [2, 1, 0, -1, -2], "transition_levels": [{"charges": "+2/+1", "above_valence_band_eV": 0.57, "below_conduction_band_eV": 2.49}, {"charges": "+1/0", "above_valence_band_eV": 0.96, "below_conduction_band_eV": 2.1}, {"charges": "0/-1", "above_valence_band_eV": 2.21, "below_conduction_band_eV": 0.85}, {"charges": "-1/-2", "above_valence_band_eV": 2.34, "below_conduction_band_eV": 0.71}], "capture_of_a_carrier": {"charge_before": 1, "captures": "electron", "zero_phonon_line_eV": 2.1, "relaxation_energy_eV": 0.54, "mean_phonon_energy_meV": 23, "huang_rhys_factor": null, "classical_barrier_to_nonradiative_capture_eV": 1.11, "emission_peak_if_radiative_eV": 1.55, "emission_width_at_300_K_eV": 0.41}}, "structure": {"cell": {"a": 5.666}, "sites": [["Zn", "4a", 0, 0, 0], ["Se", "4c", 0.25, 0.25, 0.25]], "relaxed_in": "r²SCAN", "starting_structure": "a measured one from the Crystallography Open Database"}, "ground_state": {"method": "r²SCAN", "program": "our DFT code", "energy_above_hull_meV_per_atom": 0, "magnetic_order": "none"}, "notes_on_the_results": {"notes": ["Charges from +4 to −2 were calculated, in a supercell of 54 atoms whose images lie 12.0 Å apart. There, at one mean-value k-point, away from Γ, VASP relaxed 27 defect structures with PBEsol, and then, with r²SCAN, the best at each charge that the defect held. A relaxation stops, often at its first step in the second functional, once it is predicted to gain under 4 meV more in the first or 8 meV in the second, and that gain is counted. One that runs out of steps may have up to 50 meV left. The size correction (after Kumagai and Oba) uses a static permittivity of 9.5.", "With r²SCAN, VASP also relaxed the states that are stable or nearly so in a larger supercell, of 128 atoms whose images lie 16.0 Å apart, and corrected them likewise. That changed their energies by +0.06 eV at +2, +0.11 eV at +1, +0.05 eV at 0, +0.22 eV at −1 and +0.27 eV at −2. DD-RSH-CAM wasn't run in that cell, and its energies at those charges are given the same changes. A still larger cell might move a level by up to as much again, either way.", "As the Fermi level rises through the gap, the defect's charge goes from +2 to +1, then 0, then −1, then −2. (+2/+1) lies 0.57 eV above the valence-band top and 2.49 eV below the conduction-band bottom. (+1/0) lies 0.96 eV above the valence-band top and 2.10 eV below the conduction-band bottom. (0/−1) lies 2.21 eV above the valence-band top and 0.85 eV below the conduction-band bottom. (−1/−2) lies 2.34 eV above the valence-band top and 0.71 eV below the conduction-band bottom.", "Counting from the valence-band top, the study from r²SCAN's energies, in HSE06's gap of 2.4 eV, has (+2/+1) at 0.21 eV; (+1/0) at 0.67 eV; (0/−1) at 1.79 eV; (−1/−2) at 1.91 eV. That puts (+2/+1) 2.21 eV, (+1/0) 1.74 eV, (0/−1) 0.62 eV and (−1/−2) 0.51 eV below HSE06's conduction-band bottom.", "At a charge of +2, it has 4 Se at 2.43 to 2.63 Å, where Zn had 4 Se at 2.45 Å. At a charge of +1, with one unpaired electron and 87% of the atoms' spin on two Se, it has 4 Se at 2.45 to 2.98 Å, where Zn had 4 Se at 2.45 Å, and lies 0.6 Å off the site. At a charge of 0, it has 3 Se at 2.44 to 2.56 Å, where Zn had 4 Se at 2.45 Å (of which 1 Se is now 3.25 Å away), and lies 0.9 Å off the site. At a charge of −1, with one unpaired electron and 68% of the atoms' spin on one Se, it has 3 Se at 2.51 to 3.06 Å, where Zn had 4 Se at 2.45 Å (of which 1 Se is now 3.24 Å away), and lies 1.3 Å off the site. At a charge of −2, it has 2 Se at 2.48 to 2.72 Å and 2 Zn at 2.53 Å, where Zn had 4 Se at 2.45 Å (of which 2 Se are now 3.40 Å away), and lies 1.6 Å off the site, and one Se atom has moved 1.3 Å away from the defect's site.", "The defect's own relaxation in DD-RSH-CAM gained 0.08 eV at +2, 0.04 eV at +1, 0.03 eV at 0, 0.02 eV at −1 and 0.03 eV at −2.", "At a charge of +1 the defect can capture an electron from the conduction-band bottom, which frees 2.10 eV. The atoms then move, by 11.1 amu^½ Å in mass-weighted distance, and give 0.54 eV to phonons, so the emission peaks at 1.55 eV. Of that relaxation, 0.09 eV is the correction for the cell's size, mostly for the ions' polarisation beyond it. The motion and its forces are only those within the cell. By the forces that set off that motion, the phonons' mean energy is 23 meV, and so the Huang–Rhys factor is 23. That makes the band 0.26 eV wide at half its height in the cold, and 0.41 eV at 300 K. The two states' parabolas cross 1.1 eV up, which is the classical barrier to capture without light. Any error in DD-RSH-CAM's gap passes into these energies. Stiff modes rule the phonons' mean energy, and far softer ones the atoms' motion, so that Huang–Rhys factor can't be trusted. This hybrid's light wasn't checked against measurement.", "The charge −1 is stable by only 0.06 eV, which is within this method's error, so it may not be stable at all."]}, "run_times": {"this_property": ["Our DFT code, r²SCAN DFPT permittivity and Born charges with their ground state (2 atoms, 7×7×7 k-mesh, 10×10×10 k-mesh for the density and further k-points of its own for the field's response): 10 s on 4 vCPUs (Intel Xeon).", "Our DFT code, RPA@r²SCAN dielectric matrix at one q-point with its ground state (2 atoms, 2×2×2 k-mesh, 408 empty bands, 150 eV screening cutoff): 2 s on 4 vCPUs (AMD EPYC).", "Our DFT code, DD-RSH-CAM single point (2 atoms, 6×6×6 k-mesh): 6 s on 16 vCPUs (AMD EPYC).", "Our DFT code, r²SCAN single point (2 atoms, 6×6×6 k-mesh): 4 s on 4 vCPUs (Intel Xeon).", "Our DFT code, HSE06 single point (2 atoms, 6×6×6 k-mesh): 4 s on 16 vCPUs (Intel Xeon).", "Our DFT code, r²SCAN single point with band energies (2 atoms, 7×7×7 k-mesh, bands at 4 k-points): 4 s on 4 vCPUs (Intel Xeon).", "Our DFT code, r²SCAN DFPT Γ-point phonons, permittivity and Born charges with their ground state (2 atoms, 7×7×7 k-mesh, 10×10×10 k-mesh for the density and further k-points of its own for the field's response): 21 s on 4 vCPUs (Intel Xeon).", "pydefect, finite-size charge corrections, 34 runs: 1 to 4 s each on 4 vCPUs, summing to 72 s.", "Its runs, timed or not, include those on the perfect crystal, and the semilocal search for the defect's structures."]}}